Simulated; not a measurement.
{"formula": "KAuF4", "space_group": "I4/mcm", "property": "Seebeck coefficient against doping and temperature", "of": {"carriers": "electrons"}, "method": {"name": "Boltzmann equation at a constant relaxation time, on HSE06's bands with spin–orbit coupling, as our own script fitted them to its levels and r²SCAN's", "program": "The DFT code and BoltzTraP2 26.3.1", "known_error": "In our only tests with gaps over 1 eV in r²SCAN, on three oxides and TiCoSb, whose gaps reach 2.2 eV, it fell short of all 14 measured coefficients, typically by a third."}, "notes": ["BoltzTraP2 interpolated the bands from 55 k-points that symmetry leaves distinct, and misses further points near the edges by about 1 meV.", "Each mass is that of one parabolic band with as many electrons and the same conductivity or Seebeck coefficient.", "The values without an axis are for grains of all orientations side by side.", "While one sign of carrier conducts, the coefficient depends on how the relaxation time changes with energy, and not on its length. The second set of values has scattering in proportion to the density of states, which in doped crystals missed measurements by more, nearly always falling short, and sometimes had the wrong sign.", "Doping only moves the Fermi level in the static crystal's bands, which is crude at 10²¹ per cm³. Phonon drag and polarons are left out, and whether the crystal can be so doped or so heated isn't calculated.", "The remaining notes are on the crystal's structure and ground state.", "In our tests on compounds of Rh, Ir, Pd, Pt or Au with oxygen or a halogen, the gap in r²SCAN was typically 30 to 50% narrower than HSE06's, which may itself be too wide.", "With spin–orbit coupling a gap in r²SCAN is usually too narrow, so it needn't be nearer the real one than the gap without."], "caution": "Some of these results are doubtful; see the notes after them.", "structure": {"cell": {"a": 5.983, "c": 11.408}, "sites": [["K", "4a", 0, 0, 0.25], ["Au", "4d", 0, 0.5, 0], ["F", "16l", 0.1631, 0.6631, 0.1187]], "relaxed_in": "r²SCAN", "starting_structure": "a measured one from the Crystallography Open Database"}, "values": {"net_doping_per_cm3": [1e+18, 1e+19, 1e+20, 1e+21], "seebeck_coefficient_microvolt_per_K": {"300 K": [-724, -526, -330, -145], "600 K": [-797, -598, -400, -203], "900 K": [-823, -624, -426, -226]}, "seebeck_coefficient_with_scattering_by_density_of_states_microvolt_per_K": {"300 K": [-657, -459, -263, -85], "600 K": [-746, -548, -350, -156], "900 K": [-788, -590, -391, -193]}, "seebeck_coefficient_by_axis_microvolt_per_K": {"a": {"300 K": [-720, -522, -325, -139], "600 K": [-792, -594, -396, -199], "900 K": [-820, -621, -423, -223]}, "c": {"300 K": [-727, -528, -332, -149], "600 K": [-799, -601, -402, -206], "900 K": [-824, -626, -428, -228]}}, "conductivity_over_relaxation_time_1e18_per_ohm_m_s": {"300 K": [0.0066, 0.066, 0.65, 5.6], "600 K": [0.0038, 0.038, 0.37, 3.3], "900 K": [0.0025, 0.025, 0.25, 2.3]}, "conductivity_over_relaxation_time_by_axis_1e18_per_ohm_m_s": {"a": {"300 K": [0.0038, 0.037, 0.37, 3.1], "600 K": [0.0021, 0.021, 0.2, 1.8], "900 K": [0.0013, 0.013, 0.13, 1.2]}, "c": {"300 K": [0.012, 0.12, 1.2, 11], "600 K": [0.0072, 0.072, 0.71, 6.4], "900 K": [0.0048, 0.048, 0.48, 4.4]}}, "fermi_level_above_the_conduction_band_bottom_eV": {"300 K": [-0.16, -0.1, -0.04, 0.04], "600 K": [-0.38, -0.26, -0.14, -0.02], "900 K": [-0.63, -0.45, -0.27, -0.08]}, "conductivity_mass_in_electron_masses": {"300 K": [4.3, 4.3, 4.3, 5.0], "600 K": [7.5, 7.5, 7.6, 8.4], "900 K": [11, 11, 11, 12]}, "seebeck_mass_in_electron_masses": {"300 K": [6.0, 6.0, 6.0, 5.8], "600 K": [5.2, 5.2, 5.2, 4.9], "900 K": [4.3, 4.3, 4.2, 4.0]}, "highest_power_factor_over_relaxation_time_1e10_W_per_m_K2_s": {"300 K": 12, "600 K": 14, "900 K": 12}, "doping_at_that_power_factor_per_cm3": {"300 K": 7e+20, "600 K": 1e+21, "900 K": 1e+21}, "seebeck_coefficient_at_that_power_factor_microvolt_per_K": {"300 K": -171, "600 K": -203, "900 K": -226}, "gap_of_these_bands_eV": 4.52}, "ground_state": {"method": "r²SCAN", "program": "dft", "energy_above_hull_meV_per_atom": 0, "magnetic_order": "none"}, "notes_on_the_results": {"notes": ["The bands are r²SCAN's, corrected by a fit to HSE06's own levels at 41 k-points. Near the edges the fit misses a point that is left out of it by about 3 meV, on average.", "The bands have a gap of 4.52 eV, against a gap of 2.83 eV in r²SCAN with spin–orbit coupling.", "Within 0.3 eV of their bottom, the conduction bands have minima at the zone-boundary point k = (0.5, 0.5, 0) (2 valleys) and at Γ (one valley, 0.15 eV higher). Here k is in the reciprocal axes of the conventional cell. Valleys with a barrier of under 15 meV between them count as one.", "The highest power factor is sought among the dopings of 10¹⁷ to 10²¹ per cm³ that give the coefficient the carriers' own sign, and leave the Fermi level within 0.5 eV of the gap. At 600 and 900 K it is still rising at one of those limits."]}, "run_times": {"this_property": ["r²SCAN+SOC single point with band energies, 4 runs (12 atoms, 75 k-points): from 6 s (bands at 5 k-points) to 19 s (bands at 47 k-points) on 16 vCPUs (AMD EPYC), summing to 46 s.", "Gaussian-process model of a hybrid's correction to the bands, 3 runs: 1 s each on 4 vCPUs (Intel Xeon), summing to 3 s.", "HSE06+SOC single point with band energies, 2 runs (12 atoms, 16 k-points, light settings): 64 s (bands at 16 k-points) and 83 s (bands at 20 k-points) on 16 vCPUs (AMD EPYC).", "BoltzTraP2, band interpolation and Boltzmann transport (12 atoms, 8 bands, 55 irreducible k-points): 5 s on 4 vCPUs (Intel Xeon).", "BoltzTraP2, band interpolation and search for valleys (12 atoms, 8 bands, 55 irreducible k-points): 2 s on 4 vCPUs (Intel Xeon).", "Together these used 52 vCPU-minutes."]}}